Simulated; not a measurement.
{"formula": "CaLa2Zn", "space_group": "P4/mmm", "property": "optical response and colour of a metal", "method": {"name": "r²SCAN", "program": "dft", "known_error": "In our tests on 21 metals, its reflectance near 633 nm missed the measured one by 4 percentage points in the median, but by 19 to 28 in copper, TiN and AuAl₂, and in an earlier test by 38 in VN."}, "notes": ["The spectrum is that of independent particles, without local fields or spin–orbit coupling. The free electrons' damping isn't calculated, but taken as 0.1 eV. The transitions between bands are smeared by 0.1 eV, and their lifetimes, which would smooth peaks and dips, are left out.", "A reflectance is a flat surface's at normal incidence, and the colour is that of its mirror reflection in daylight. They and ε are means over polarisations. The film is free-standing and has that mean ε, and the sunlight is AM1.5G. The sphere is far smaller than the wavelength, and a value for a range is a mean over photon energy.", "r²SCAN misplaces the f levels of La, so the transitions from or to them are unreliable.", "The lowest plasmon is taken as the first energy at which ε₁ rises through zero with an ε₂ under 2, or under 5 if that zero is sharp. The strongest peak of energy loss can lie far higher. Over 8 eV ε₁ often grazes zero, so the plasmon can be many eV wide, and another zero could have counted. Its energy hasn't been tested against measurement."], "values": {"unscreened_plasma_energy_of_free_electrons_eV": 2.94, "polarisation_of_plasmon_and_onset": "none, as they are those of the mean ε", "lowest_plasmon_eV": 10.68, "interband_onset_eV": null, "reflectance_percent": {"450 nm": 60, "550 nm": 61, "633 nm": 64, "650 nm": 65}, "permittivity_at_633_nm": {"ε1": -8.3, "ε2": 14}, "interband_ε2": {"0.5 eV": 61, "0.75 eV": 49, "1 eV": 37, "1.25 eV": 28, "1.5 eV": 25, "2 eV": 14, "3 eV": 6.4, "5 eV": 5.0}, "plasmonic_quality_−ε1/ε2_at_633_nm": 0.61, "colour_CIELAB": {"L*": 83, "a*": 1, "b*": 1, "C*": 2}, "sunlight_absorbed_by_an_opaque_piece_percent": 36, "daylight_through_a_10_nm_film_percent": 32, "width_of_hyperbolic_range_eV": 0.0, "absorption_of_a_small_sphere_in_water_um2_per_um3": {"400 to 700 nm": 25, "700 to 1350 nm": 5.2}, "mean_interband_ε2_from_800_to_2500_nm": 38}, "structure": {"cell": {"a": 3.87, "c": 9.073}, "sites": [["Ca", "1a", 0, 0, 0], ["La", "2h", 0.5, 0.5, 0.3171], ["Zn", "1b", 0, 0, 0.5]], "relaxed_in": "r²SCAN", "starting_structure": "a calculated one from the Alexandria database"}, "ground_state": {"method": "r²SCAN", "program": "dft", "energy_above_hull_meV_per_atom": 43, "magnetic_order": "none"}, "notes_on_the_results": {"notes": ["The free electrons' plasma energy is 2.94 eV (3.0 across c and 2.9 along c). The mean ε₁ first rises through zero at 4.87 eV, but with an ε₂ of 4.4 that is too damped to count as a plasmon. With such a loss a zero counts only if its width is under a fifth of its energy, and this one's width is more than that energy. The lowest zero that is sharp, or has little loss, is the plasmon at 10.68 eV.", "Up to 8 eV, the mean ε₂ of the transitions between bands has a local peak of 5.0 at 5.0 eV. It is already over 1 at 0.3 eV, the lowest energy that is looked at, so no onset is given. A clear window, in which it stays under 1 just above the plasmon, is looked for only where the plasmon lies under 5 eV.", "At 633 nm, by axis, ε is −11 + 12i across c and −3.3 + 17i along c. Depending on the polarisation, it reflects 68% across c and 55% along c, a contrast of 13 points.", "Between 0.5 and 5 eV, a small sphere of it in water absorbs with its most prominent peak at 3.76 eV, where its cross-section for each volume is 91 μm² per μm³ and ε is −2.3 + 3.8i for the polarisation that absorbs most. The sphere's plasmon needs ε₁ near −3.5 and a small ε₂.", "From 4.65 eV to 5.05 eV, ε₁ is negative for one polarisation and positive for another, and that is the widest of several such stretches. But to count as hyperbolic it has to be larger in size than ε₂ in both, and no such range is 0.05 eV wide. Within that stretch it comes nearest at 4.88 eV, where ε is 0.91 + 4.2i across c and −1.8 + 4.9i along c."]}, "run_times": {"this_property": ["r²SCAN single point with independent-particle optics (4 atoms, 432 k-points, 89 bands, k·p interpolation between the k-points): 49 s on 4 vCPUs (AMD EPYC)."]}}